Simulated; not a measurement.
{"formula": "MnO2", "space_group": "P4_2/mnm", "property": "magnetocrystalline anisotropy and orbital moments", "method": {"name": "r²SCAN with spin–orbit coupling, in the projected form, by second variation, without the spins' canting", "program": "dft", "known_error": "On insulators with first-row d³ or high-spin d⁵ ions in our tests, it missed the measured anisotropy by up to 0.35 meV per magnetic atom. On eight of those in the DFT code, second variation missed by up to 0.13 meV, which was half of that crystal's measured value, and gave the wrong sign for one with a tiny anisotropy. r²SCAN has no unique form for spins that can tilt. On 60 random magnets with small cells, in the DFT code but with older PAW data and coarser k-meshes, the spin–orbit part in its multicollinear form, which we trust less, differed from the projected form's by a median of 21%, and had the other sign for 6."}, "notes": ["These values belong to the calculated collinear order, which may well not be the real one, and another order would have others.", "The anisotropy is for 0 K, and includes the dipolar energy. We haven't tested the orbital moments against measurements.", "The remaining notes are on the crystal's structure and ground state.", "In our tests on oxides, the gap in r²SCAN with a U missed measured ones by 0.5 eV on average, and was about as often too wide as too narrow.", "r²SCAN+U can choose the wrong magnetic order, or give one to a crystal that really has none."], "caution": "Some of these results are doubtful; see the notes after them.", "structure": {"cell": {"a": 4.387, "c": 2.879}, "sites": [["Mn", "2a", 0, 0, 0], ["O", "4f", 0.3052, 0.3052, 0]], "relaxed_in": "r²SCAN+U (U = 1.7 eV on Mn)", "starting_structure": "a calculated one from the Materials Project"}, "values": {"anisotropy_constant_MJ_per_m3": -0.015, "anisotropy_energy_meV_per_magnetic_atom": -0.0026, "easy_plane_at_right_angles_to": "c", "direction_is_clear_of_the_known_error": false, "orbital_moments_μB": {"spins along c": {"Mn": -0.014}, "spins along a": {"Mn": -0.014}}}, "ground_state": {"method": "r²SCAN+U", "program": "dft", "energy_above_hull_meV_per_atom": 0, "magnetic_order": "antiferromagnetic"}, "notes_on_the_results": {"notes": ["In the calculated order, spins are parallel out to 2.88 Å, and opposed in all of the Mn–Mn pairs at 3.42 Å and in none at 4.39 Å. The real crystal's pattern can be another.", "Spin–orbit coupling is added to the collinear state by second variation. In r²SCAN the spin moments within atomic spheres are Mn ±2.41, O ±0.05 μB. This calculation leaves out the U, so its moments and gap differ from the ground state's. Without spin–orbit coupling, and on a rough k-mesh, the gap is about 0.5 eV.", "The spins come out lying in the plane at right angles to c. Along c they cost 0.0026 meV per magnetic atom more, so K = −0.0149 MJ/m³, to within about 0.0008 from the k-points and their smearing. K is less than semilocal functionals usually miss by in an insulator, so which direction is easier isn't settled.", "In meV per magnetic atom, the energy along a less that along c is made of −0.068 from spin–orbit coupling in second variation and +0.065 from the dipolar fields between the atoms (without a sample's shape). Half the change in each element's spin–orbit energy is Mn −0.058, O −0.010. That splits what two elements cause together equally between them, and would add up to the first part if second order were exact.", "Orbital moments are means over a site's atoms, projected on orthogonalised (Löwdin) atomic orbitals, in second variation, and positive where parallel to the atom's spin.", "The dipolar part is summed over the spin density of the run without spin–orbit coupling. It leaves out each atom's field on itself, taking an atom to be all the points that lie nearest to it. With touching spheres as the atoms, it would be +0.061 meV per magnetic atom, in place of +0.065.", "In its projected form, r²SCAN sees the spin density only along the direction that is being tested, so a tilt of the spins away from that direction has no exchange field. Symmetry lets the spins cant when they lie along some of these directions. The projected form leaves out the energy of that canting, which can exceed the whole anisotropy, and reverse its sign. Second variation in the multicollinear form, which includes canting but can also give an ion a false anisotropy, above all one of spin ½, would make the whole energy along a less that along c −0.0162 meV per magnetic atom, in place of −0.0026.", "The finest k-mesh has 2,000 points, with a smearing of 0.05 eV. The directions are compared by their free energies at that smearing. The PAW data and the cutoff, of 594 eV, are the defaults of the DFT code.", "The remaining notes are on the crystal's structure and ground state.", "The crystal's relaxation began in space group Pnnm with 6 atoms in the primitive cell, and ended within 0.03 Å of the higher symmetry of space group P4_2/mnm."]}, "run_times": {"this_property": ["r²SCAN single point (6 atoms, 250 k-points, spin-polarised): 8 s on 4 vCPUs (Intel Xeon).", "NumPy and SciPy, dipolar sum over the spin density: 2 s on 4 vCPUs (Intel Xeon).", "r²SCAN single point with force-theorem magnetic anisotropy, continued from the converged state, 2 runs (6 atoms, 250 k-points, 2,000-point k-mesh for the non-self-consistent bands, spin-polarised): 63 to 74 s each on 4 vCPUs (Intel Xeon).", "Together these used 9.8 vCPU-minutes."]}}